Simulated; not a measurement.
{"formula": "Ba2Ag5Zn4", "space_group": "C2/m", "property": "Bader charges", "method": {"name": "r²SCAN, with Bader's analysis of the density", "program": "our DFT code", "known_error": "In our tests on over 100 crystals, our DFT code's and VASP's mean charges of an element differed by 0.01 e in the median, and by about 0.3 e at most, in perchlorates, where our DFT code's match a calculation with all the electrons."}, "notes": ["Sites are numbered by element in the order of the structure's list, and are given only where an element's atoms differ by 0.05 e or more.", "A Bader charge is not an oxidation state: in a salt it's usually smaller, and in an alloy it also counts how the atoms share the space.", "Our own script averages the atoms' charges, and gives any maximum of the density on a bond between two like atoms of a non-metal or metalloid to those atoms.", "Electrons between the atoms, as in an electride, count as an atom's unless the density has a maximum there."], "values": {"mean_charges_e": {"Ba": 1.26, "Ag": -0.4, "Zn": -0.13}, "charges_of_unlike_sites_e": {"Zn1": -0.02, "Zn2": -0.24}, "mean_basin_volumes_Å3": {"Ba": 29.3, "Ag": 24.9, "Zn": 18.8}}, "structure": {"cell": {"a": 13.375, "b": 5.842, "c": 8.438, "beta": 128.48}, "sites": [["Ba", "4i", 0.282, 0, 0.7186], ["Ag", "2a", 0, 0, 0], ["Ag", "8j", 0.0462, 0.2447, 0.7554], ["Zn", "4i", 0.2266, 0, 0.0669], ["Zn", "4i", 0.3858, 0, 0.4364]], "relaxed_in": "r²SCAN", "starting_structure": "a calculated one from the Alexandria database"}, "ground_state": {"method": "r²SCAN", "program": "our DFT code", "energy_above_hull_meV_per_atom": 79, "magnetic_order": "none"}, "run_times": {"this_property": ["Our DFT code, r²SCAN single point with Bader charges (11 atoms, 360 k-points): 25 s on 16 vCPUs (Intel Xeon)."]}}